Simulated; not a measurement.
{"conductor": "HfN (rock salt)", "boundary": "Σ27 (115)[1-10] symmetric tilt boundary", "disorientation_deg": 31.6, "series": ["The resistance of grain boundaries in HfN (rock salt): symmetric tilt about [1-10]", "The resistance of the Σ27 (115)[1-10] symmetric tilt boundary in cubic conductors"], "method": "Landauer transmission at zero bias between two semi-infinite perfect crystals, from plane-wave PAW DFT in our DFT code, in r²SCAN, PBEsol, LAK (the meta-GGA of Lebeda, Aschebrock and Kümmel) and PBEsol+SOC (with spin–orbit coupling), all on one structure. The junction's potential comes from a slab of 113 atoms, with about 15 Å or more of each crystal, k-points that span 57 Å or more, Fermi–Dirac occupations at 300 K and no search for lower electronic states. Each crystal's potential comes from a bulk run of its own. The plane waves fade out smoothly around 510 eV in r²SCAN, 480 eV in PBEsol, 570 eV in LAK and 480 eV in PBEsol+SOC. The conductance per area, G, is averaged over the electrons' energies at 300 K, with the atoms at rest, and is summed over 387 inequivalent k-points in r²SCAN, which the program refined. With G₁ and G₂ the perfect crystals' ballistic conductances, the specific resistance is 1/G − (1/G₁ + 1/G₂)/2, a formula that takes the arriving electrons' directions to be randomised. 1 fΩ m² is 10⁻¹⁵ Ω m². In r²SCAN, PBEsol, LAK and PBEsol+SOC we left out the program's second self-consistent run, at 300 K and on refined k-points.", "structure_found_by": "The clean boundary is flat, ordered and at 0 K. 480 trials on interatomic potentials, ranked by the learned potential PET-MAD, proposed its forms, at the crystal's own composition. r²SCAN relaxed the best in a periodic bicrystal, whose boundaries are about 14 Å apart, and this is the lowest that ended soundly, or the simplest that ties with it. It was then set between two perfect crystals at r²SCAN's lattice, which were held at the offset of that bicrystal's grains, and r²SCAN relaxed the 20 Å between them again, in a slab with about 7 Å or more of each.", "tests": "On 15 ordered grain boundaries in 11 conductors, 25 Å of each crystal in the slab changed the resistance by at most 0.5%. Relaxing a region about 10 Å thicker around each of those boundaries changed its resistance by at most 2%. As a second code, SIESTA with TBtrans repeated 200 of our smaller ordered boundaries in PBEsol, on the same structures and by the same formula. Of those, 95 had a guest, and 183 were drawn at random. It gave no result on 2 more. Our DFT code's whole resistance differed from SIESTA's by a median 1.3%, and by at most 20%.", "lab_check": "We found no usable measurement of the resistance of a boundary or fault in such a compound. On elemental metals' clean boundaries this method missed its lab check, as in earlier studies, since real polycrystals resisted up to several times as much.", "doubts": ["Some of these results are doubtful; see the notes after them."], "results": {"r²SCAN": {"specific_resistance_fOhm_m2": 2.2, "conductance_per_fOhm_m2": 0.3218, "perfect_crystal's_ballistic_conductance_per_fOhm_m2": 1.1, "percent_of_channels_reflected": 70.8, "program's_estimate_of_the_k_sum's_error_in_the_conductance_percent": 0.8}, "PBEsol": {"specific_resistance_fOhm_m2": 2.12, "conductance_per_fOhm_m2": 0.3309, "perfect_crystal's_ballistic_conductance_per_fOhm_m2": 1.1, "percent_of_channels_reflected": 70.0, "program's_estimate_of_the_k_sum's_error_in_the_conductance_percent": 0.8}, "LAK": {"specific_resistance_fOhm_m2": 2.19, "conductance_per_fOhm_m2": 0.3224, "perfect_crystal's_ballistic_conductance_per_fOhm_m2": 1.09, "percent_of_channels_reflected": 70.6, "program's_estimate_of_the_k_sum's_error_in_the_conductance_percent": 0.8}, "PBEsol+SOC": {"specific_resistance_fOhm_m2": 2.19, "conductance_per_fOhm_m2": 0.32, "perfect_crystal's_ballistic_conductance_per_fOhm_m2": 1.07, "percent_of_channels_reflected": 70.1, "program's_estimate_of_the_k_sum's_error_in_the_conductance_percent": 0.9}}, "range_across_methods_as_percent_of_their_mean": 3.8, "resistivity_that_one_such_boundary_across_a_line_every_10_nm_would_add_uOhm_cm": {"r²SCAN": 22.0, "PBEsol": 21.2, "LAK": 21.9, "PBEsol+SOC": 21.9}, "copper_calculated_likewise": {"boundary": "Σ5 (210)[001] symmetric tilt boundary", "specific_resistance_fOhm_m2": {"r²SCAN": 0.142, "PBEsol": 0.14, "LAK": 0.146}, "this_boundary's_over_that": {"r²SCAN": 15, "PBEsol": 15, "LAK": 15}}, "the_boundary": {"about": "In r²SCAN, for the clean boundary in the periodic bicrystal. A bond joins unlike atoms within 2.83 Å. An atom is disturbed if its neighbours lie, as a root mean square, over a tenth of the shortest bond from their places in either grain.", "lattice_constants_A": [4.525, 4.525, 4.525], "energy_J_m2": 1.75, "excess_volume_A3_per_A2": 0.69, "repeat's_area_A2": 26.6, "the_boundary's_plane_is": "a mirror", "disturbed_atoms_per_nm2": 56.4, "net_bonds_missing_per_nm2": 15.0, "shortest_distances_A": {"bicrystal": {"Hf–Hf": 3.07, "Hf–N": 2.08, "N–N": 2.65}, "bulk": {"Hf–Hf": 3.2, "Hf–N": 2.26, "N–N": 3.2}}}, "its_electrons": {"method": "r²SCAN", "percent_reflected_at_0.15_eV_below_the_Fermi_level_at_it_and_0.15_eV_above": [68, 71, 73], "least_and_most_Bader_charge_e": {"between_the_crystals": {"N": [-2.04, -1.83], "Hf": [1.44, 2.23]}, "in_the_lower_crystal": {"Hf": 2.03, "N": -2.02}}}, "structure": {"repeat_in_the_plane_A": [[3.1999, 0.0, 0.0], [1.5999, 8.3136, 0.0]], "lower_crystal": {"fills_the_heights_below_A": 3.612, "vectors_A": [[-3.1999, 0.0, 0.0], [1.5999, -8.3136, 0.0], [0.0, 3.0791, 0.8709]], "atoms_A": [["Hf", 1.6, 0.0, 6.877], ["N", 1.6, 2.463, 9.926]]}, "atoms_between_A": [["N", 3.2, 5.857, 3.812], ["Hf", 1.6, 7.391, 4.285], ["N", 1.6, 0.623, 4.678], ["Hf", 3.2, 2.152, 5.154], ["N", 1.6, 3.701, 5.565], ["Hf", 3.2, 5.238, 5.996], ["N", 1.6, 6.78, 6.437], ["Hf", 1.6, 0.015, 6.86], ["N", 3.2, 1.53, 7.364], ["Hf", 1.6, 3.084, 7.728], ["N", 3.2, 4.616, 8.192], ["Hf", 1.6, 6.155, 8.579], ["N", 3.2, 7.67, 9.099], ["Hf", 3.2, 0.895, 9.557], ["N", 1.6, 2.46, 9.95], ["Hf", 3.2, 3.998, 10.433], ["N", 1.6, 5.526, 10.725], ["Hf", 3.2, 6.999, 11.299], ["N", 3.2, 0.236, 11.651], ["Hf", 1.6, 1.79, 12.189], ["N", 3.2, 3.429, 12.433], ["N", 3.2, 6.244, 13.755], ["Hf", 1.6, 7.85, 13.755], ["Hf", 1.6, 4.438, 13.755], ["N", 3.2, 3.429, 15.076], ["Hf", 1.6, 1.79, 15.32], ["N", 3.2, 0.236, 15.859], ["Hf", 3.2, 6.999, 16.211], ["N", 1.6, 5.526, 16.785], ["Hf", 3.2, 3.998, 17.077], ["N", 1.6, 2.46, 17.56], ["Hf", 3.2, 0.895, 17.953], ["N", 3.2, 7.67, 18.41], ["Hf", 1.6, 6.155, 18.931], ["N", 3.2, 4.616, 19.318], ["Hf", 1.6, 3.084, 19.782], ["N", 3.2, 1.53, 20.146], ["Hf", 1.6, 0.015, 20.65], ["N", 1.6, 6.78, 21.072], ["Hf", 3.2, 5.238, 21.513], ["N", 1.6, 3.701, 21.945], ["Hf", 3.2, 2.152, 22.356], ["N", 1.6, 0.623, 22.832], ["Hf", 1.6, 7.391, 23.225], ["N", 3.2, 5.857, 23.698]], "upper_crystal": {"fills_the_heights_above_A": 23.898, "vectors_A": [[3.1999, 0.0, 0.0], [-1.5999, 8.3136, 0.0], [0.0, -3.0791, 0.8709]], "atoms_A": [["Hf", 1.6, 0.0, 20.632], ["N", 1.6, -2.463, 23.681]]}}, "notes_on_the_results": {"doubts": ["In the transmission's longer slab r²SCAN leaves a force of 0.21 eV/Å on a relaxed atom."]}, "run_times": ["r²SCAN relaxation between two leads, in our DFT code (77 atoms): 147 s on 32 vCPUs (AMD EPYC 9755).", "r²SCAN transmission in our DFT code (113 atoms): 1,324 s on 32 vCPUs (Intel Xeon).", "PBEsol transmission in our DFT code (113 atoms): 537 s on 32 vCPUs (AMD EPYC).", "LAK transmission in our DFT code (113 atoms): 1,006 s on 32 vCPUs (AMD EPYC 9755).", "PBEsol+SOC transmission in our DFT code (113 atoms): 239 s on one H100."]}